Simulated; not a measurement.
{"formula": "Nb6IrAu", "space_group": "Pm-3", "property": "Mössbauer parameters", "of": {"nucleus": "197Au"}, "method": {"name": "r²SCAN", "program": "dft", "known_error": "In our tests on ten salts, and no alloy, its splittings missed the measured ones by 0.4 mm/s on average, and by as much where they were small."}, "notes": ["The parameters are for atoms at rest. They are calculated with harder PAW data than usual. Velocities are for the γ ray of 77.3 keV.", "The line was fitted to shifts from −1.47 to +2.45 mm/s, so one outside that range may be further off.", "The values leave out spin–orbit coupling."], "structure": {"cell": {"a": 5.18}, "sites": [["Nb", "6f", 0.245, 0, 0.5], ["Ir", "1a", 0, 0, 0], ["Au", "1b", 0.5, 0.5, 0.5]], "relaxed_in": "r²SCAN", "starting_structure": "a calculated one, made by putting other elements into a structure from the Materials Project or the Crystallography Open Database and relaxing it with the learned potential PET-OMat"}, "values": {"sites": {"Au": {"isomer_shift_mm_per_s": null, "quadrupole_splitting_mm_per_s": 0}}}, "ground_state": {"method": "r²SCAN", "program": "dft", "energy_above_hull_meV_per_atom": 2, "magnetic_order": "none"}, "notes_on_the_results": {"notes": ["At Au the isomer shift comes out as +5.12 mm/s.", "By Löwdin's projections, Au's d orbitals hold 9.41 electrons. These counts move charge from anions to cations, so they compare only between sites with like neighbours, and to about 0.03 electron.", "The isomer shift is against a source in Pt, from the density at the nucleus by a straight line that is fitted to the measured shifts of 12 sites. It misses those by nearly a fifth of their range, so the shift isn't given as a value."]}, "run_times": {"this_property": ["r²SCAN single point with electric field gradients (8 atoms, 2,662 k-points, 800 eV cutoff): 21 s on 16 vCPUs (AMD EPYC).", "r²SCAN single point with electric field gradients (8 atoms, 1,372 k-points, 800 eV cutoff): 54 s on 4 vCPUs (AMD EPYC).", "r²SCAN single point (8 atoms, 686 k-points): 14 s on 4 vCPUs (AMD EPYC).", "Together these used 10 vCPU-minutes."]}}